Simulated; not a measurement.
{"formula": "ZnBeGe2N4", "space_group": "I-4", "property": "point defect", "of": {"defect": "Al on Zn's site"}, "method": {"name": "HSE06 supercell at one k-point, with the atoms held where r²SCAN left them after a search in PBEsol, and corrected for its size", "program": "VASP 6.6.1, with our DFT code for the band gap and the permittivities, and pydefect 0.10.1 for the correction"}, "notes": ["Charges from +1 to −1 were calculated, in a supercell of 80 atoms whose images lie 9.7 Å apart. There, at one mean-value k-point, away from Γ, VASP relaxed eight defect structures with PBEsol, and then, with r²SCAN, the best at each charge that the defect held. A relaxation stops, often at its first step in the second functional, once it is predicted to gain under 4 meV more in the first or 8 meV in the second, and that gain is counted. One that runs out of steps may have up to 50 meV left. The size correction (after Kumagai and Oba) uses a static permittivity of 9.7 to 9.8 by axis.", "Only the nearest neighbours are listed, so longer bonds may be left out.", "The remaining notes are on the crystal's structure and ground state.", "The gap in r²SCAN is typically 20 to 30% too narrow, by our tests."], "caution": "Some of these results are doubtful; see the notes after them.", "structure": {"cell": {"a": 4.352, "c": 8.648}, "sites": [["Zn", "2a", 0, 0, 0], ["Be", "2c", 0, 0.5, 0.25], ["Ge", "2b", 0, 0, 0.5], ["Ge", "2d", 0, 0.5, 0.75], ["N", "8g", 0.2286, 0.2429, 0.3658]], "relaxed_in": "r²SCAN", "starting_structure": "a calculated one from the Open Quantum Materials Database"}, "values": {"host_band_gap_eV": 3.83, "stable_charges": [1, 0], "transition_levels": [{"charges": "+1/0", "above_valence_band_eV": 3.79, "below_conduction_band_eV": 0.04, "kind": "shallow donor"}]}, "ground_state": {"method": "r²SCAN", "program": "our DFT code", "energy_above_hull_meV_per_atom": 38, "magnetic_order": "none"}, "notes_on_the_results": {"notes": ["VASP then ran HSE06 on two of the defect's structures and on the perfect cell, with the atoms held. Those are the states that were stable in r²SCAN or might become so, and the hybrid hasn't tested any other charge. The valence-band top is the perfect cell's highest level, moved by r²SCAN's step from its k-point to the true top, and the gap of 3.8 eV is HSE06's by our DFT code.", "As the Fermi level rises through the gap, the defect's charge goes from +1 to 0. (+1/0) is shallow: no deeper state of its electron was found, and a hydrogen-like model with a calculated band mass of 0.27 free-electron masses binds it by roughly 0.039 eV. No negative state was found to be stable in the gap.", "Counting from the valence-band top, the study from r²SCAN's energies, in the same gap, has (+1/0) shallow, about 0.039 eV from the conduction-band bottom by a hydrogen-like model.", "At a charge of +1, it has 4 N at 1.89 Å, where Zn had 4 N at 2.00 Å.", "In HSE06 some of the charge is in a band at a charge of 0, so that state is left out.", "These further numbers aren't settled. A state at a charge of 0 isn't counted, since some of the charge is in a band. If it is counted, then by HSE06's own states, at +1 and 0, (+1/0) lies 0.44 eV inside the conduction band. The energy of so spread an electron depends on the cell. At its one k-point, the perfect crystal's lowest empty level lies 0.83 eV above the conduction-band bottom, and the electron gains up to 0.16 eV by exchange with itself.", "A shallow level's depth isn't the hybrid's own, since the model takes its mass and permittivity from the study in r²SCAN. HSE06 often makes so wide a gap too narrow, by a few tenths of an eV or, in the widest, by over 2 eV, so levels may lie further from one edge or both than is given, and one just inside the true gap may be missed."], "on_the_method": {"known_error": "Twenty donors' levels were 0.13 eV from measured ones on average, but the eight deeper than 0.1 eV were 0.3 off and the worst 1.2."}}, "run_times": {"this_property": ["Our DFT code, r²SCAN single point (8 atoms, 128 k-points): 4 s on 4 vCPUs (AMD EPYC 9R45).", "Our DFT code, HSE06 single point (8 atoms, 128 k-points): 15 s on 16 vCPUs (AMD EPYC).", "Our DFT code, r²SCAN single point with band energies (8 atoms, 245 k-points, bands at 4 k-points): 8 s on 4 vCPUs (AMD EPYC).", "Our DFT code, r²SCAN DFPT Γ-point phonons, permittivity and Born charges with their ground state (8 atoms, 6×6×6 k-mesh, further k-points of its own for the field's response): 18 s on 16 vCPUs (AMD EPYC).", "pydefect, finite-size charge corrections, 8 runs: 2 to 3 s each on 4 vCPUs (AMD EPYC), summing to 17 s.", "Its runs, timed or not, include those on the perfect crystal, and the semilocal search for the defect's structures."]}}